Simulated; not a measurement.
{"material": "amorphous Si₃N₄", "defect": "Eu in place of Si", "method": "These results are calculated by density functional theory, in the hybrid HSE06 unless a key names another functional. The film is modelled by 6 periodic cells, with no surface, which were chosen from 32 for a low energy, a wide gap and few dangling bonds. First learned NEP potentials quenched them from the melt at about 20 K/ps and a chosen density, with springs against gas molecules, and the learned PET-MAD-S 1.6 annealed those. r²SCAN then aged each by keeping whichever of over 100 local disturbances lowered it, and r²SCAN+rVV10 relaxed it to zero stress. Plain r²SCAN then relaxed its atoms once more. Each site is a random Si atom of a cell. The film only relaxes about the defect, and isn't melted or annealed with it, so an impurity that was there during growth may be bonded otherwise. Our plane-wave PAW DFT code relaxed each charge at fixed volume and spin, first in r²SCAN (500 eV) from distorted starts and from the neighbouring charges' structures, and then in HSE06 (450 eV) from the best of those, at Γ. Spin–orbit coupling and zero-point motion are left out. Charged cells have Kumagai and Oba's correction, and vertical levels that of Gake et al., both in our own code, with the film's dielectric constants from perturbation theory in r²SCAN, at Γ in one to three of its cells.", "known_error": "In our tests, mostly on vacancies, H and main-group guests in oxides and nitrides, a site's thermodynamic level in HSE06 moved by 0.05 eV in VASP at the same structures (root mean square), by 0.2 in a cell four times as large, and by 0.2 with 60% more starts, which moved a mean of six sites by 0.1. Most hardly moved, and a few by 1 eV or more. Those starts moved HSE06's vertical levels by 0.4 eV, and formation energies in both HSE06 and r²SCAN by 0.2, apart from two sites in Si₃N₄. Where we compared them, HSE06's gaps of such cells lay from about 1.5 eV under measured ones (SiO₂ and AlN) to about 1 over (Nb₂O₅), so whether a level near an edge is in a real film's gap isn't settled.", "check_against_measurements": "We found no measured level of an identified defect in an amorphous nitride. In HSE06, eleven vertical levels in amorphous oxides were 0.9 eV from measured absorption, photoemission and detrapping energies (root mean square), which misses our bar of 0.6, though an absorption also has the attraction that these leave out. The error in a change was 1.2 eV, against 2.1 for predicting none. HSE06's thermodynamic levels in two silicate glasses failed against redox potentials in melts: under 80% of pairs were in order, and changes were worse than predicting none. A melt compensates each charge and these cells don't, and the errors follow the defect's charge, by about 1 eV for each unit.", "warnings": ["Where a relaxed state has an unpaired hole on the film's anions, its spin was only tried parallel to the 4f shell's."], "definitions": "A level is the Fermi level at which two relaxed charges are equal in energy, whatever barrier lies between them. A vertical level keeps the atoms of its first charge, and has no attraction between electron and hole. Each method's edges are its own highest filled and lowest empty levels of the same cell with nothing added. They can be tail states, and they and the film's own traps can lie on the miscoordinated atoms that a fast quench leaves. U is the level at which a charge gains an electron less that at which it loses one. It is given only at sites where every carrier is on or beside the defect, and the spin on the Eu changes in both steps with no bond between anions made or broken, so its mean needn't be the difference of the mean levels. A carrier counts as spread if under about half of it lies in a sphere of 15 atoms' volume. So small a cell can't hold a shallow, hydrogen-like state. A state with no unpaired electron is spin-restricted. Each method has its own state of each charge, which is the lowest that it found, except that one with a spread carrier has to be 0.7 eV lower to count, and one with a carrier trapped elsewhere 0.5 eV. Charges that weren't tried can be lower, as the film itself can trap further carriers. A bond is any contact within 0.45 Å of the covalent radii's sum that no third atom bridges at over 80°. Formation energies have the Fermi level at the method's own valence edge, and exchange atoms with distorted bcc Eu and Si. They leave out what the glass itself gained, where undoing the defect shows a gain. If the Eu held all the change, its formal valence would be the charge plus 4. An atom's spin or share is that in its Voronoi cell.", "charges_tried": ["0", "−1", "−2"], "site": "2 of 6", "place_angstrom": [4.62, 8.1, 0.63], "bonds_of_the_Si_that_was_there_in_r2scan": "N at 1.75, N at 1.76, N at 1.78, N at 1.80 Å", "the_host_cells_atoms_by_number_of_bonds_in_r2scan": {"N": {"2": 1, "3": 60, "4": 3}, "Si": {"4": 46, "5": 2}}, "structure_before_relaxing_made_from_the_r2scan_host": {"lattice_angstrom": [[10.619, -0.158, -0.106], [-0.158, 10.69, -0.141], [-0.106, -0.141, 10.479]], "positions_angstrom": {"N1": [0.55, 4.46, 7.62], "N2": [4.6, 6.64, 1.6], "N3": [0.06, 0.04, 9.48], "N4": [8.17, 7.61, 5.54], "N5": [5.01, 1.41, 7.91], "N6": [9.99, 6.92, 7.73], "N7": [3.79, 0.19, 2.84], "N8": [1.54, 6.43, 2.78], "N9": [5.34, 2.45, 2.53], "N10": [9.63, 4.79, 9.61], "N11": [8.57, 9.39, 0.23], "N12": [2.85, 2.61, 3.83], "N13": [8.96, 4.4, 1.33], "N14": [6.06, 8.9, 1.23], "N15": [9.39, 5.34, 3.94], "N16": [0.97, 1.73, 7.36], "N17": [8.9, 1.53, 7.37], "N18": [7.3, 2.91, 9.3], "N19": [1.65, 4.62, 5.12], "N20": [2.07, 8.1, 8.61], "N21": [0.48, 9.07, 1.73], "N22": [0.34, 3.34, 2.8], "N23": [2.88, 5.61, 7.9], "N24": [4.03, 3.67, 6.18], "N25": [1.42, 6.94, 6.08], "N26": [4.28, 9.87, 5.14], "N27": [3.47, 9.45, 0.34], "N28": [5.15, 1.53, 4.97], "N29": [1.36, 10.52, 4.1], "N30": [-0.05, 8.21, 4.43], "N31": [8.09, 2.64, 3.16], "N32": [10.11, 2.69, 4.92], "N33": [9.4, 1.93, 0.3], "N34": [3.03, 3.09, 8.62], "N35": [6.72, 2.96, 6.47], "N36": [8.3, 8.12, 2.8], "N37": [1.63, 1.11, 1.49], "N38": [6.93, 7.29, 7.66], "N39": [3.98, 5.3, 3.74], "N40": [2.85, 8.22, 4.15], "N41": [4.43, 7.19, 9.51], "N42": [4.89, 9.41, 8.45], "N43": [5.58, 4.73, 8.1], "N44": [5.77, 7.71, 4.06], "N45": [2.2, 6.57, 0.4], "N46": [4.1, 1.62, 0.25], "N47": [9.72, 0.06, 5.54], "N48": [6.36, 5.55, 5.37], "N49": [7.35, 0.08, 9.34], "N50": [6.81, -0.2, 6.52], "N51": [6.74, 5.3, 2.7], "N52": [0.83, 9.57, 6.78], "N53": [9.88, 0.44, 2.74], "N54": [7.0, 0.95, 1.13], "N55": [2.98, 3.95, 1.55], "N56": [4.83, 7.48, 6.45], "N57": [7.17, 5.92, -0.07], "N58": [9.87, 6.99, 0.83], "N59": [8.34, 4.55, 7.32], "N60": [5.41, 4.22, 0.36], "N61": [8.78, 9.35, 7.65], "N62": [2.68, 0.18, 8.81], "N63": [6.59, 10.54, 3.47], "N64": [0.72, 2.88, 10.04], "Si65": [0.19, 9.79, 5.16], "Si66": [0.58, 10.62, 2.52], "Si67": [3.36, 0.32, 1.18], "Si68": [1.91, 2.86, 2.38], "Si69": [5.16, 2.37, 6.41], "Si70": [6.01, 0.01, 8.06], "Si71": [3.22, 4.07, 4.69], "Si72": [8.54, 7.73, 7.23], "Si73": [5.89, 0.03, 5.09], "Si74": [6.84, 1.52, 2.72], "Si75": [4.31, 8.19, 5.04], "Si76": [7.69, 1.59, 10.31], "Si77": [8.51, -0.06, 6.72], "Si78": [5.98, 5.63, 1.19], "Si79": [5.6, 5.83, 3.87], "Si80": [3.21, 9.35, 9.07], "Si81": [0.13, 4.29, 4.31], "Si82": [1.45, 7.29, 4.33], "Si83": [6.7, 8.83, 2.92], "Si84": [3.69, 1.57, 9.02], "Si85": [9.71, 1.98, 3.33], "Si86": [8.93, 9.93, 9.21], "Si87": [9.95, 3.58, 0.15], "Si88": [8.23, 4.39, 2.87], "Si89": [1.65, 5.39, 6.66], "Si90": [4.47, 3.08, 1.15], "Si91": [3.94, 4.32, 7.79], "Si92": [1.3, 3.11, 8.44], "Si93": [10.22, 1.64, 6.21], "Si94": [6.99, 10.07, 0.37], "Si95": [4.25, 1.71, 3.57], "Si96": [9.39, 8.5, 1.46], "Si97": [3.05, 5.73, 2.02], "Si98": [9.09, 7.19, 4.14], "Si99": [6.51, 7.19, 5.89], "Si100": [0.37, 1.46, 0.15], "Si101": [1.14, 0.17, 8.07], "Si102": [8.85, 5.76, 0.32], "Si103": [7.93, 2.86, 7.65], "Si104": [2.77, 6.66, 9.3], "Si105": [0.94, 7.31, 1.36], "Si106": [5.31, 7.75, 8.09], "Si107": [6.71, 4.64, 6.7], "Si108": [2.96, 9.94, 4.0], "Si109": [6.38, 4.36, 9.57], "Si110": [0.9, 7.96, 7.35], "Si111": [9.78, 5.19, 8.0], "Eu112": [4.62, 8.1, 0.63]}}, "gap_in_hse06_ev": 4.48, "gap_in_r2scan_ev": 3.59, "levels": [{"charges": "0/−1", "above_valence_edge_in_hse06_ev": 0.66, "below_conduction_edge_in_hse06_ev": 3.82, "above_valence_edge_in_r2scan_ev": 0.16, "notes_on_hse06": ["Here the spin changes on the atoms beside the Eu, and hardly on the Eu itself."]}, {"charges": "−1/−2", "above_valence_edge_in_hse06_ev": 3.19, "below_conduction_edge_in_hse06_ev": 1.29, "above_valence_edge_in_r2scan_ev": 2.46}], "vertical_levels": [{"from_charge": "0", "to_charge": "−1", "above_valence_edge_in_hse06_ev": 1.71, "below_conduction_edge_in_hse06_ev": 2.77}, {"from_charge": "−1", "to_charge": "−2", "above_valence_edge_in_hse06_ev": 3.91, "below_conduction_edge_in_hse06_ev": 0.57}, {"from_charge": "−2", "to_charge": "−1", "above_valence_edge_in_hse06_ev": 2.4, "below_conduction_edge_in_hse06_ev": 2.08}], "states_in_hse06": [{"charge": "0", "unpaired_electrons": 7, "carriers": "on or beside the defect", "lowest_of_the_charges_tried_at_fermi_levels": "below 0.66 eV", "formation_energy_in_r2scan_ev": 2.12, "bonds_of_the_added_Eu": "N at 2.18, N at 2.24, N at 2.27, N at 2.62, N at 2.75, N at 2.84, N at 2.85, N at 3.12 Å", "atoms_with_most_spin": [{"atom": "Eu112", "spin": 6.07}, {"atom": "N41", "spin": 0.76, "from_the_added_atom_angstrom": 2.8, "bonds": "Si at 1.74, Si at 1.77, Eu at 2.84 Å"}], "other_minima": [{"uncorrected_energy_over_this_in_hse06_ev": 0.56, "unpaired_electrons": 7, "carriers": "some trapped elsewhere in the film"}, {"uncorrected_energy_over_this_in_hse06_ev": 0.61, "unpaired_electrons": 7}], "unpaired_electrons_tried_in_either_method": [7], "starts": {"HSE06": 3, "r²SCAN": 8}, "largest_force_ev_per_angstrom": 0.007, "relaxed_positions_of_atoms_that_moved_over_0.15_angstrom": {"N2": [4.7, 6.19, 1.98], "N14": [6.18, 8.98, 1.36], "N20": [2.16, 8.15, 8.46], "N27": [3.13, 9.73, 0.17], "N39": [3.93, 5.18, 3.98], "N41": [4.51, 7.06, 9.42], "N45": [2.24, 6.77, 0.3], "N62": [2.7, 0.27, 8.57], "Si67": [3.23, 0.46, 1.13], "Si71": [3.16, 3.92, 4.84], "Si78": [6.05, 5.5, 1.23], "Si80": [3.15, 9.47, 8.98], "Si97": [3.15, 5.46, 2.4], "Eu112": [4.03, 8.27, 1.51]}}, {"charge": "−1", "unpaired_electrons": 6, "carriers": "on or beside the defect", "lowest_of_the_charges_tried_at_fermi_levels": "above 0.66 eV and below 3.19 eV", "formation_energy_in_r2scan_ev": 2.27, "correction_included_in_hse06_ev": -0.06, "bonds_of_the_added_Eu": "N at 2.18, N at 2.24, N at 2.25, N at 2.42, N at 2.58, N at 3.10, N at 3.11 Å", "atoms_with_most_spin": [{"atom": "Eu112", "spin": 6.07}], "unpaired_electrons_tried_in_either_method": [6], "starts": {"HSE06": 1, "r²SCAN": 10}, "largest_force_ev_per_angstrom": 0.014, "relaxed_positions_of_atoms_that_moved_over_0.15_angstrom": {"N2": [4.71, 6.16, 2.01], "N14": [6.22, 9.0, 1.35], "N20": [2.13, 8.14, 8.45], "N27": [3.05, 9.75, 0.15], "N39": [3.92, 5.19, 4.0], "N45": [2.2, 6.73, 0.28], "N62": [2.73, 0.25, 8.54], "Si67": [3.22, 0.45, 1.13], "Si71": [3.16, 3.92, 4.84], "Si78": [6.06, 5.46, 1.24], "Si97": [3.14, 5.46, 2.41], "Eu112": [4.13, 8.17, 1.2]}}, {"charge": "−2", "unpaired_electrons": 7, "carriers": "on or beside the defect", "lowest_of_the_charges_tried_at_fermi_levels": "above 3.19 eV", "formation_energy_in_r2scan_ev": 4.73, "correction_included_in_hse06_ev": 0.36, "bonds_of_the_added_Eu": "N at 2.28, N at 2.33, N at 2.33, N at 2.76, N at 2.78, N at 2.86, N at 2.86, N at 3.13 Å", "atoms_with_most_spin": [{"atom": "Eu112", "spin": 6.88}], "unpaired_electrons_tried_in_either_method": [7], "starts": {"HSE06": 1, "r²SCAN": 10}, "largest_force_ev_per_angstrom": 0.018, "relaxed_positions_of_atoms_that_moved_over_0.15_angstrom": {"N2": [4.71, 6.12, 2.01], "N14": [6.25, 8.99, 1.35], "N20": [2.13, 8.13, 8.47], "N27": [2.97, 9.77, 0.14], "N39": [3.9, 5.2, 3.99], "N62": [2.75, 0.24, 8.5], "Si67": [3.21, 0.46, 1.11], "Si71": [3.16, 3.93, 4.83], "Si78": [6.04, 5.49, 1.21], "Si79": [5.53, 5.83, 3.71], "Si97": [3.13, 5.48, 2.37], "Eu112": [4.03, 8.29, 1.5]}}]}